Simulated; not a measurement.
{"material": "amorphous Ti₆₈La₃₂ oxide", "nominal_atomic_percent": {"La": 11.27, "O": 64.79, "Ti": 23.94}, "how_its_cells_were_made": "The learned potential PET-MAD-S 1.6 cooled 6 melts of about 100 atoms (starting temperature 3200 to 3800 K) at 70 to 84 K/ps, with its pressure corrected to DFT's, to 45% of their starting temperature, and then to 300 K in a few ps. VASP, in r²SCAN+rVV10 without spin, then relaxed each glass's atoms and volume at 0 K. Springs kept the hot anions from pairing. So fast a quench leaves more disorder than a real glass has, and the composition may really crystallise or unmix.", "cell": "Number 1 of 6. One cell's values scatter about the glass's.", "atoms_in_the_cell": {"La": 12, "O": 66, "Ti": 24}, "structure": {"method": "A learned potential's quench, last relaxed in r²SCAN+rVV10 by our DFT code.", "cubic_cell_side_angstrom": 10.829, "positions_angstrom": {"La": [[1.73, 6.26, 1.18], [3.12, 2.58, 0.16], [5.75, 5.69, 5.95], [1.45, 10.46, 2.9], [5.35, 10.45, 8.03], [2.35, 5.7, 4.87], [7.18, 2.81, 9.97], [1.18, 10.52, 6.89], [7.56, 10.56, 4.62], [7.42, 7.03, 9.89], [1.27, 3.52, 7.77], [3.74, 2.14, 4.56]], "O": [[4.24, 6.44, 7.77], [2.37, 8.77, 0.98], [1.05, 8.5, 8.51], [3.04, 9.51, 9.43], [6.74, 6.05, 1.63], [10.42, 8.8, 6.41], [7.37, 0.6, 8.97], [5.5, 8.34, 9.45], [3.31, 9.14, 6.99], [1.58, 1.53, 9.45], [8.19, 4.45, 5.82], [10.82, 8.53, 2.69], [0.28, 1.78, 6.53], [5.61, 0.89, 3.52], [8.66, 5.82, 3.42], [8.99, 1.39, 0.25], [0.28, 6.33, 4.06], [7.71, 3.52, 1.61], [7.1, 7.03, 7.26], [5.42, 9.79, 5.62], [8.48, 1.7, 5.67], [8.43, 9.53, 10.63], [4.86, 10.14, 0.42], [10.4, 0.04, 4.58], [8.76, 7.24, 1.31], [3.48, 3.94, 8.75], [0.19, 7.74, 0.0], [0.26, 10.35, 0.48], [3.37, 0.97, 2.06], [5.78, 5.17, 10.07], [4.05, 7.43, 4.86], [3.58, 4.93, 0.44], [10.09, 2.93, 9.38], [6.35, 8.85, 2.63], [4.51, 7.3, 1.25], [10.42, 5.63, 8.65], [8.57, 8.34, 4.61], [8.65, 9.7, 2.33], [9.12, 8.11, 8.47], [6.42, 6.91, 4.09], [9.73, 6.59, 6.18], [3.93, 9.33, 3.14], [5.11, 3.31, 1.77], [5.66, 1.63, 6.37], [8.48, 5.01, 10.49], [1.68, 6.58, 7.1], [1.93, 4.31, 2.74], [1.6, 8.61, 4.74], [3.82, 4.1, 5.94], [4.95, 1.86, 9.19], [10.27, 0.08, 8.82], [2.77, 0.06, 4.95], [2.96, 7.0, 9.87], [8.13, 1.29, 2.86], [10.4, 4.77, 1.35], [3.09, 1.79, 7.04], [0.77, 2.12, 1.06], [6.32, 3.73, 7.54], [6.31, 3.29, 4.34], [6.39, 1.1, 1.09], [7.79, 9.78, 7.05], [0.43, 4.36, 5.76], [9.88, 3.42, 3.75], [1.31, 4.49, 10.29], [1.13, 1.97, 3.77], [4.29, 5.67, 3.09]], "Ti": [[8.02, 0.27, 1.21], [6.65, 2.41, 2.69], [0.49, 3.27, 2.53], [10.73, 8.05, 4.6], [7.14, 2.88, 5.98], [5.09, 5.14, 1.53], [4.13, 5.49, 9.43], [8.65, 10.15, 8.82], [9.81, 8.74, 1.14], [0.0, 1.34, 10.29], [10.78, 7.16, 7.71], [9.73, 5.03, 4.96], [1.36, 9.15, 10.37], [8.51, 5.14, 1.7], [4.93, 7.59, 3.12], [4.19, 8.58, 10.72], [8.4, 8.05, 6.65], [10.33, 4.57, 10.16], [2.86, 7.71, 8.08], [10.35, 1.79, 4.92], [7.76, 7.62, 3.02], [4.81, 10.72, 2.14], [4.55, 2.73, 7.61], [3.77, 9.31, 5.16]]}}, "density": {"method": "The volume that VASP's r²SCAN+rVV10 gave after the learned potential's quench.", "known_error": "It was 4% from the measured density (root mean square) in 45 oxide glasses and dense films.", "g_per_cm3": 5.06}, "thermal_conductivity": {"method": "Calculated by the harmonic theory of Allen and Feldman, in r²SCAN+rVV10 without spin, by our plane-wave PAW DFT code. That relaxed the cell's atoms again at its volume, to 0.003 eV/Å, and found its force constants by perturbation theory, at 500 eV and Γ. They were interpolated to 4×4×4 wavevectors, with the long-ranged forces of the Born charges. A mode's diffusivity sums its couplings to the others by the heat flux, and we gave that sum's delta function a Gaussian's standard deviation of 1.1 meV, which is four spacings of the lower half of the modes. The modes have Bose–Einstein statistics, and the structure is frozen at every temperature. Anharmonicity, the long free paths of sound waves, any electrons' heat and a film's interfaces are left out.", "known_error": "It usually reads low, and it failed its check on films. For about 55 bulk oxide glasses at room temperature, it gave a median 0.8 of the measured value, and 0.65 to 1.1 for eight in ten. About a quarter of those were measured as diffusivities, which we multiplied by our own heat capacities. For 19 oxide and nitride films the median was 0.8 too, but that range was 0.5 to 1.6, and it predicted the changes between one laboratory's films no better than assuming none. In–Zn and In–Ga–Zn oxides read 0.45 to 0.75, and no oxide of Hf or Zr could be checked. Other temperatures are nearly unchecked, and the cold values can be much lower still, as Si₃N₄'s was at 100 K.", "at_300_k_w_per_m_k": 0.938, "along_x_y_and_z_at_300_k_w_per_m_k": [0.959, 0.922, 0.933], "by_temperature_w_per_m_k": {"100 K": 0.439, "150 K": 0.627, "200 K": 0.766, "250 K": 0.866, "300 K": 0.938, "400 K": 1.03, "500 K": 1.08, "600 K": 1.11}}, "dielectric_response": {"method": "Perturbation theory in r²SCAN+rVV10 by our DFT code, on a shifted 2×2×2 mesh, with the ions' part from the harmonic modes at Γ. One soft mode can dominate that part in a cell.", "known_error": "These weren't themselves checked against measurements. In 356 oxide cells both constants were a median 2% above those of a method in VASP, whose static constant erred by about 25% against measured oxides. That one was 1.6 to 1.8 times too high for five of nine films with much La or Zr, and only 0.4 to 0.6 of the four highest measured constants, those of Nb₂O₅, SrTa₂O₆, LaLuO₃ and a bismuth borate.", "electronic_dielectric_constant": 5.07, "static_dielectric_constant": 29.1, "mean_born_charges_e": {"La": 4.46, "O": -2.59, "Ti": 4.9}}, "run_times": ["r²SCAN+rVV10 relaxation, perturbation theory with a field and Allen–Feldman sums in our DFT code (102 atoms): 623 s on 16 vCPUs (AMD EPYC)."]}